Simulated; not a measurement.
{"series": "recombinative desorption, as the cover of the other sites changes (reaction: H* + H* → H₂(g); crystal: Ge; face: (001)-2×1; strain: strained by −1.5% in its plane; at neighbouring atoms of two dimers in one row (Ge–H and Ge–H))", "what_changes": "the cover of the other sites", "about": "These values are gathered from the members' own records, and the series may have further members that aren't given here. A pair of members is compared in the methods that have both. The methods disagree on it if two put it in opposite orders, each by more than any stated margin, and it's otherwise too close to tell if one is within that margin. Signs are counted likewise. A percentage is null where the mean size is within the margin. Agreement between methods doesn't show that they're right.", "quantities": [{"quantity": "the barrier from the lowest earlier minimum on the surface to the saddle, in eV", "methods_and_checks": [{"for": ["H"], "about": "Plane-wave PAW DFT on slabs in the DFT code, with no zero-point terms. A learned potential proposed the structures, r²SCAN+rVV10 converged them, and any other method is a single point on those. This sort of step missed our check against measurements. Against 6 measured barriers to the desorption of H₂ from Si, Ge and diamond, and of HCl and HBr from Ge, with zero-point terms added and the lowest of our mechanisms for each, r²SCAN+rVV10 was off by 0.33 eV on average (15% of their mean size), and too high in 4. On the same structures the error was 0.34 eV (15%) in HSE06-D3(BJ), 0.43 eV (19%) in rev-vdW-DF2, 0.49 eV (21%) in RPBE. Of 8 differences over 0.3 eV between those cases, r²SCAN+rVV10 had the right sign in 8, and was off by 0.63 eV (39%) on average. Most of the references rest on desorption peaks with an assumed prefactor, and are uncertain by about 15%. The largest misses, on diamond, are each for one mechanism. RPBE has no dispersion term, so can put a state that dispersion binds, as it does a large adsorbed molecule, far too high. The methods' agreement is therefore also counted without it. A value “on a cluster” is a hybrid's on the slab, corrected to the named method on a cluster that is cut from it, and so isn't independent of that hybrid's."}, {"for": ["none"], "about": "Plane-wave PAW DFT on slabs in the DFT code, with no zero-point terms. A learned potential proposed the structures, r²SCAN+rVV10 converged them, and any other method is a single point on those. This sort of step missed our check against measurements. Against 6 measured barriers to the desorption of H₂ from Si, Ge and diamond, and of HCl and HBr from Ge, with zero-point terms added and the lowest of our mechanisms for each, r²SCAN+rVV10 was off by 0.33 eV on average (15% of their mean size), and too high in 4. On the same structures the error was 0.34 eV (15%) in HSE06-D3(BJ), 0.43 eV (19%) in rev-vdW-DF2, 0.49 eV (21%) in RPBE. Of 8 differences over 0.3 eV between those cases, r²SCAN+rVV10 had the right sign in 8, and was off by 0.63 eV (39%) on average. Most of the references rest on desorption peaks with an assumed prefactor, and are uncertain by about 15%. The largest misses, on diamond, are each for one mechanism. RPBE has no dispersion term, so can put a state that dispersion binds, as it does a large adsorbed molecule, far too high. The methods' agreement is therefore also counted without it."}], "members": [{"member": "H", "r²SCAN+rVV10": 1.65, "HSE06-D3(BJ)": 1.7, "rev-vdW-DF2": 1.26, "RPBE": 1.32}, {"member": "none", "r²SCAN+rVV10": 1.48, "HSE06-D3(BJ)": 1.56, "rev-vdW-DF2": 1.21, "RPBE": 1.24}], "agreement": {"margin": 0.03, "all methods but RPBE": {"on_each_member's_sign": {"agree": 2, "disagree": 0}, "on_each_pair's_order": {"agree": 1, "disagree": 0}}, "all methods": {"on_each_member's_sign": {"agree": 2, "disagree": 0}, "on_each_pair's_order": {"agree": 1, "disagree": 0}}, "HSE06-D3(BJ) against r²SCAN+rVV10": {"on_each_member's_sign": {"agree": 2, "disagree": 0}, "on_each_pair's_order": {"agree": 1, "disagree": 0}, "mean_difference": 0.065, "mean_absolute_difference_as_percent_of_the_mean_size": 4.2, "mean_absolute_difference_in_changes_between_members_as_percent_of_their_mean_size": 17.6}, "rev-vdW-DF2 against r²SCAN+rVV10": {"on_each_member's_sign": {"agree": 2, "disagree": 0}, "on_each_pair's_order": {"agree": 1, "disagree": 0}, "mean_difference": -0.33, "mean_absolute_difference_as_percent_of_the_mean_size": 21.1, "mean_absolute_difference_in_changes_between_members_as_percent_of_their_mean_size": 70.6}, "RPBE against r²SCAN+rVV10": {"on_each_member's_sign": {"agree": 2, "disagree": 0}, "on_each_pair's_order": {"agree": 1, "disagree": 0}, "mean_difference": -0.285, "mean_absolute_difference_as_percent_of_the_mean_size": 18.2, "mean_absolute_difference_in_changes_between_members_as_percent_of_their_mean_size": 52.9}}}, {"quantity": "the largest rise on the whole way from the reactants to the products, any desorption included, in eV", "methods_and_checks": [{"for": ["H"], "about": "Plane-wave PAW DFT on slabs in the DFT code, with no zero-point terms. A learned potential proposed the structures, r²SCAN+rVV10 converged them, and any other method is a single point on those. This sort of step missed our check against measurements. Against 6 measured barriers to the desorption of H₂ from Si, Ge and diamond, and of HCl and HBr from Ge, with zero-point terms added and the lowest of our mechanisms for each, r²SCAN+rVV10 was off by 0.33 eV on average (15% of their mean size), and too high in 4. On the same structures the error was 0.34 eV (15%) in HSE06-D3(BJ), 0.43 eV (19%) in rev-vdW-DF2, 0.49 eV (21%) in RPBE. Of 8 differences over 0.3 eV between those cases, r²SCAN+rVV10 had the right sign in 8, and was off by 0.63 eV (39%) on average. Most of the references rest on desorption peaks with an assumed prefactor, and are uncertain by about 15%. The largest misses, on diamond, are each for one mechanism. RPBE has no dispersion term, so can put a state that dispersion binds, as it does a large adsorbed molecule, far too high. The methods' agreement is therefore also counted without it. A value “on a cluster” is a hybrid's on the slab, corrected to the named method on a cluster that is cut from it, and so isn't independent of that hybrid's."}, {"for": ["none"], "about": "Plane-wave PAW DFT on slabs in the DFT code, with no zero-point terms. A learned potential proposed the structures, r²SCAN+rVV10 converged them, and any other method is a single point on those. This sort of step missed our check against measurements. Against 6 measured barriers to the desorption of H₂ from Si, Ge and diamond, and of HCl and HBr from Ge, with zero-point terms added and the lowest of our mechanisms for each, r²SCAN+rVV10 was off by 0.33 eV on average (15% of their mean size), and too high in 4. On the same structures the error was 0.34 eV (15%) in HSE06-D3(BJ), 0.43 eV (19%) in rev-vdW-DF2, 0.49 eV (21%) in RPBE. Of 8 differences over 0.3 eV between those cases, r²SCAN+rVV10 had the right sign in 8, and was off by 0.63 eV (39%) on average. Most of the references rest on desorption peaks with an assumed prefactor, and are uncertain by about 15%. The largest misses, on diamond, are each for one mechanism. RPBE has no dispersion term, so can put a state that dispersion binds, as it does a large adsorbed molecule, far too high. The methods' agreement is therefore also counted without it."}], "members": [{"member": "H", "r²SCAN+rVV10": 1.65, "HSE06-D3(BJ)": 1.7, "rev-vdW-DF2": 1.31, "RPBE": 1.32, "ωB97M-V on a cluster": 1.79}, {"member": "none", "r²SCAN+rVV10": 1.48, "HSE06-D3(BJ)": 1.56, "rev-vdW-DF2": 1.21, "RPBE": 1.24}], "agreement": {"margin": 0.03, "all methods but RPBE and ωB97M-V on a cluster": {"on_each_member's_sign": {"agree": 2, "disagree": 0}, "on_each_pair's_order": {"agree": 1, "disagree": 0}}, "all methods": {"on_each_member's_sign": {"agree": 2, "disagree": 0}, "on_each_pair's_order": {"agree": 1, "disagree": 0}}, "HSE06-D3(BJ) against r²SCAN+rVV10": {"on_each_member's_sign": {"agree": 2, "disagree": 0}, "on_each_pair's_order": {"agree": 1, "disagree": 0}, "mean_difference": 0.065, "mean_absolute_difference_as_percent_of_the_mean_size": 4.2, "mean_absolute_difference_in_changes_between_members_as_percent_of_their_mean_size": 17.6}, "rev-vdW-DF2 against r²SCAN+rVV10": {"on_each_member's_sign": {"agree": 2, "disagree": 0}, "on_each_pair's_order": {"agree": 1, "disagree": 0}, "mean_difference": -0.305, "mean_absolute_difference_as_percent_of_the_mean_size": 19.5, "mean_absolute_difference_in_changes_between_members_as_percent_of_their_mean_size": 41.2}, "RPBE against r²SCAN+rVV10": {"on_each_member's_sign": {"agree": 2, "disagree": 0}, "on_each_pair's_order": {"agree": 1, "disagree": 0}, "mean_difference": -0.285, "mean_absolute_difference_as_percent_of_the_mean_size": 18.2, "mean_absolute_difference_in_changes_between_members_as_percent_of_their_mean_size": 52.9}}}, {"quantity": "the reaction energy, in eV", "methods_and_checks": [{"for": ["H"], "about": "Plane-wave PAW DFT on slabs in the DFT code, with no zero-point terms. A learned potential proposed the structures, r²SCAN+rVV10 converged them, and any other method is a single point on those. This sort of step missed our check against measurements. Against 6 measured barriers to the desorption of H₂ from Si, Ge and diamond, and of HCl and HBr from Ge, with zero-point terms added and the lowest of our mechanisms for each, r²SCAN+rVV10 was off by 0.33 eV on average (15% of their mean size), and too high in 4. On the same structures the error was 0.34 eV (15%) in HSE06-D3(BJ), 0.43 eV (19%) in rev-vdW-DF2, 0.49 eV (21%) in RPBE. Of 8 differences over 0.3 eV between those cases, r²SCAN+rVV10 had the right sign in 8, and was off by 0.63 eV (39%) on average. Most of the references rest on desorption peaks with an assumed prefactor, and are uncertain by about 15%. The largest misses, on diamond, are each for one mechanism. RPBE has no dispersion term, so can put a state that dispersion binds, as it does a large adsorbed molecule, far too high. The methods' agreement is therefore also counted without it. A value “on a cluster” is a hybrid's on the slab, corrected to the named method on a cluster that is cut from it, and so isn't independent of that hybrid's."}, {"for": ["none"], "about": "Plane-wave PAW DFT on slabs in the DFT code, with no zero-point terms. A learned potential proposed the structures, r²SCAN+rVV10 converged them, and any other method is a single point on those. This sort of step missed our check against measurements. Against 6 measured barriers to the desorption of H₂ from Si, Ge and diamond, and of HCl and HBr from Ge, with zero-point terms added and the lowest of our mechanisms for each, r²SCAN+rVV10 was off by 0.33 eV on average (15% of their mean size), and too high in 4. On the same structures the error was 0.34 eV (15%) in HSE06-D3(BJ), 0.43 eV (19%) in rev-vdW-DF2, 0.49 eV (21%) in RPBE. Of 8 differences over 0.3 eV between those cases, r²SCAN+rVV10 had the right sign in 8, and was off by 0.63 eV (39%) on average. Most of the references rest on desorption peaks with an assumed prefactor, and are uncertain by about 15%. The largest misses, on diamond, are each for one mechanism. RPBE has no dispersion term, so can put a state that dispersion binds, as it does a large adsorbed molecule, far too high. The methods' agreement is therefore also counted without it."}], "members": [{"member": "H", "r²SCAN+rVV10": 1.65, "HSE06-D3(BJ)": 1.67, "rev-vdW-DF2": 1.17, "RPBE": 1.08, "ωB97M-V on a cluster": 1.79}, {"member": "none", "r²SCAN+rVV10": 0.99, "HSE06-D3(BJ)": 0.93, "rev-vdW-DF2": 0.6, "RPBE": 0.44}], "agreement": {"margin": 0.03, "all methods but RPBE and ωB97M-V on a cluster": {"on_each_member's_sign": {"agree": 2, "disagree": 0}, "on_each_pair's_order": {"agree": 1, "disagree": 0}}, "all methods": {"on_each_member's_sign": {"agree": 2, "disagree": 0}, "on_each_pair's_order": {"agree": 1, "disagree": 0}}, "HSE06-D3(BJ) against r²SCAN+rVV10": {"on_each_member's_sign": {"agree": 2, "disagree": 0}, "on_each_pair's_order": {"agree": 1, "disagree": 0}, "mean_difference": -0.02, "mean_absolute_difference_as_percent_of_the_mean_size": 3.0, "mean_absolute_difference_in_changes_between_members_as_percent_of_their_mean_size": 12.1}, "rev-vdW-DF2 against r²SCAN+rVV10": {"on_each_member's_sign": {"agree": 2, "disagree": 0}, "on_each_pair's_order": {"agree": 1, "disagree": 0}, "mean_difference": -0.435, "mean_absolute_difference_as_percent_of_the_mean_size": 33.0, "mean_absolute_difference_in_changes_between_members_as_percent_of_their_mean_size": 13.6}, "RPBE against r²SCAN+rVV10": {"on_each_member's_sign": {"agree": 2, "disagree": 0}, "on_each_pair's_order": {"agree": 1, "disagree": 0}, "mean_difference": -0.56, "mean_absolute_difference_as_percent_of_the_mean_size": 42.4, "mean_absolute_difference_in_changes_between_members_as_percent_of_their_mean_size": 3.0}}}]}